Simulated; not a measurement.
{"formula": "La6Ru2PdBr3", "space_group": "C2/m", "property": "Bader charges", "method": {"name": "r²SCAN+rVV10, with Bader's analysis of the density", "program": "our DFT code", "known_error": "In our tests on over 100 crystals, our DFT code's and VASP's mean charges of an element differed by 0.01 e in the median, and by about 0.3 e at most, in perchlorates, where our DFT code's match a calculation with all the electrons."}, "notes": ["A Bader charge is not an oxidation state: in a salt it's usually smaller, and in an alloy it also counts how the atoms share the space.", "Our own script averages the atoms' charges, and gives any maximum of the density on a bond between two like atoms of a non-metal or metalloid to those atoms.", "Electrons between the atoms, as in an electride, count as an atom's unless the density has a maximum there."], "structure": {"cell": {"a": 19.637, "b": 4.146, "c": 9.268, "beta": 111.16}, "sites": [["La", "4i", 0.1588, 0, 0.1174], ["La", "4i", 0.1794, 0, 0.5572], ["La", "4i", 0.4816, 0, 0.7635], ["Ru", "4i", 0.3386, 0, 0.669], ["Pd", "2a", 0, 0, 0], ["Br", "2c", 0, 0, 0.5], ["Br", "4i", 0.3325, 0, 0.166]], "relaxed_in": "r²SCAN+rVV10", "starting_structure": "a calculated one from the Alexandria database"}, "values": {"mean_charges_e": {"La": 1.33, "Ru": -1.88, "Pd": -1.66, "Br": -0.85}, "mean_basin_volumes_Å3": {"La": 25.1, "Ru": 30.9, "Pd": 31.9, "Br": 35.9}}, "ground_state": {"method": "r²SCAN+rVV10", "program": "our DFT code", "energy_above_hull_meV_per_atom": 0, "magnetic_order": "none"}, "run_times": {"this_property": ["Our DFT code, r²SCAN+rVV10 single point with Bader charges (12 atoms, 288 k-points): 35 s on 16 vCPUs (Intel Xeon)."]}}